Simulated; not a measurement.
{"fragment": "I", "formula": "I", "covered_by": "I*, 5 in the cell, or 5.1 a nm²", "face": "CsCl-type RuSi(110)", "about": "Part of a network of reactions for the thermal atomic layer deposition of RuSi on itself. The slab was cut from the crystal at rev-vdW-DF2's lattice (a = 2.931 Å), and is 6.3 Å thick, with its lowest 50% of atoms held and Ru and Si outermost. In rev-vdW-DF2 it had the lowest surface energy of 8 endings of 5 low-index faces that aren't polar, each in its smallest cell, at chemical potentials midway between those of the film's equilibria with its two neighbouring solids. In rev-vdW-DF2's tests of this slab with Cl, CO and an adatom, a finer k-mesh than the energies' moved an energy of adsorption by up to 0.03 eV (1.5%), a wider cell (where the site was the same) by 0.02 eV (1.1%), and more held layers by 0.04 eV (2.2%), where the percentages are of those energies' mean size. The film is taken to be this form of the crystal, though it may grow in another, or be amorphous.", "method": "Plane-wave PAW DFT in our DFT code. rev-vdW-DF2 made the structures and vibrations, from starts that learned potentials proposed, and r²SCAN+rVV10, optB88-vdW and RPBE are single points on those structures. optB88-vdW is close kin to rev-vdW-DF2, so their agreement shows little. RPBE has no dispersion, so it binds large fragments too weakly, to the slab and to each other. A star marks what is adsorbed. Energies are electronic, with no zero-point energy unless they say so. PET-MAD ran with D3 dispersion. The slab is Ru32Si32, with its lowest 32 atoms held, in a cell of 0.97 nm² by 22.5 Å, with a dipole correction. Its k-mesh is 2×2 shifted for structures and 3×3 for energies, which are extrapolated from a Gaussian smearing of 0.2 eV. Each energy had a search for lower electronic states. rev-vdW-DF2's also tested for a magnet, and the other methods have spin only where it found one. In a bond or a structure the slab's atoms are marked (s) and the layer's (l), and z is from the slab's highest atom under the layer alone. Atoms count as bonded within 1.22 times the sum of their covalent radii plus 0.1 Å, and hollows of different stacking aren't told apart. Wavenumbers are with the slab held still, so by the reduced mass the stretch of a bond to one of its atoms is too low, by up to about half where that atom is much the lighter. The layer is held still too, so the stretch of a heavy atom's bond to one of its light atoms can be several times too low. The layer's copies are spectators, and whatever the equation names is added to them. Every structure has that same count, which stay whole on the slab but are arranged anew, and its energy is taken against the layer alone, as its own search arranged it, which needn't be the lowest way. What is added can squeeze the spectators into the rest of a small cell, which can cost more than on a wide face at this coverage. Only a metal atom that is added, bare or in a complex, may bond to spectators, and not if one of its ligands is their like. Any other bond to one counts as another species, and so as another step. Whether such a layer would form, or last at a process's temperature, isn't tested here.", "the_layer_alone_in_rev-vdW-DF2": {"copies_by_their_bonds": {"I to 2 Ru and 1 Si": 3, "I to 1 Ru": 1, "I to 1 Ru and 1 Si": 1}}, "known_errors": ["Against 9 binding energies of H, O and small molecules on Ru, Rh and Ir, derived from measurements, the mean absolute error was 0.33 eV (29% of the mean size) in rev-vdW-DF2, 0.49 (43%) in r²SCAN+rVV10, 0.33 (29%) in optB88-vdW and 0.29 (25%) in RPBE. In rev-vdW-DF2, all of them were too strong. RPBE's error is mostly that of NH₃ and two alkanes, which it binds too weakly or not at all. In rev-vdW-DF2, 7 differences between them of over 0.2 eV (0.61 on average) were 25% off, and 100% had the right sign. So rev-vdW-DF2 missed our pass mark (0.2 eV and 25%, with differences under 50% off and 85% right in sign). Trends between faces are barely tested. No measured case had a halogen, a precursor or a large ligand, or was on Mo or a compound.", "That check is of clean faces. Among spectators only two values were checked, water's binding among O on Ru and CO's barrier to burning among O on Rh (with 0.44 of a layer, against the measured 0.5), and the mean absolute error was 0.18 eV (20% of the mean size) in rev-vdW-DF2, 0.33 (37%) in r²SCAN+rVV10, 0.18 (21%) in optB88-vdW and 0.27 (30%) in RPBE. These are too few for a pass.", "A lower arrangement may exist. A fragment that is no step's reactant has seldom had such a start.", "Of 161 random states and tops on covered faces, a search twice as long from another seed found one lower by over 0.1 eV for 29 (18%), by 1.12 eV at most, and only a higher one for 25. It found one for 1 of the 2 that had none.", "In 14 random cases with no spin in the narrower cells, VASP's r²SCAN+rVV10 gave the saddles' heights over their two ends within 0.008 eV of this program's on average (1.0% of their mean size), and 0.04 eV at worst."], "search": "The learned potential PET-MAD relaxed 64 starts, and then 32 changes to the lowest. Some were set aside, as it bonded to a spectator (5 starts). Another learned potential relaxed the lowest again. DFT relaxed 6 of the proposed structures.", "reaction": "I(g) → I*", "its_energy_eV": {"covered": {"rev-vdW-DF2": -1.98, "r²SCAN+rVV10": -1.94, "optB88-vdW": -2.01, "RPBE": -1.12, "range": "0.89 eV, 50% of their mean size (0.07 eV without RPBE)", "signs": "agree"}, "clean": {"rev-vdW-DF2": -2.73, "r²SCAN+rVV10": -2.78, "optB88-vdW": -2.67, "RPBE": -2.12}}, "rise_from_the_clean_face_eV": {"rev-vdW-DF2": 0.74, "r²SCAN+rVV10": 0.85, "optB88-vdW": 0.66, "RPBE": 1.0, "range": "0.34 eV, 42% of their mean size (0.19 eV without RPBE)", "signs": "agree"}, "in_rev-vdW-DF2": {"bonded": "I to 1 Ru", "bonded_on_the_clean_face": "I to 2 Ru", "bonds_to_the_slab_Å": {"I1–Ru(s)": [2.68]}, "bader_charge_e": -0.22, "work_function_eV": {"the_layer_alone": 5.14, "with_it": 5.26}, "wavenumbers_cm-1": "48 65 125", "to_the_nearest_spectators_Å": ["I1–I(l) 3.82", "I1–I(l) 3.88", "I1–I(l) 4.06"], "structure_Å": "I1 0.00 0.00 2.53; Ru(s) 0.25 0.10 -0.14; I(l) 1.62 3.46 2.40; I(l) -3.17 2.22 2.52; I(l) 1.54 -3.75 2.37"}, "run_times": ["a search for a fragment's layers with the learned potential PET-MAD (74 atoms): 927 s on 16 vCPUs (AMD EPYC).", "anneals by molecular dynamics, and relaxations with a learned potential, and not DFT, 2 runs (69 to 70 atoms): 64 to 89 s each on one shared H100.", "relaxations with a learned potential, and not DFT, 3 runs (69 to 70 atoms): 1 to 2 s each on one shared H100.", "rev-vdW-DF2 relaxation of a slab in our DFT code, 14 runs (69 to 70 atoms): 22 to 227 s each on 16 vCPUs (AMD EPYC, Intel Xeon).", "rev-vdW-DF2 single point on a slab in our DFT code, with a search for lower electronic states, 4 runs (69 to 70 atoms): 16 to 209 s each on 16 vCPUs (AMD EPYC).", "a search for a fragment's poses with the learned potential PET-MAD (65 atoms): 45 s on 16 vCPUs (AMD EPYC).", "a search for a fragment's poses among spectators with the learned potential PET-MAD (70 atoms): 172 s on 16 vCPUs (AMD EPYC).", "r²SCAN+rVV10 single point on a slab in our DFT code, with a search for lower electronic states, 2 runs (69 to 70 atoms): 168 to 209 s each on 16 vCPUs (Intel Xeon).", "optB88-vdW single point on a slab in our DFT code, with a search for lower electronic states, 2 runs (69 to 70 atoms): 33 to 51 s each on 16 vCPUs (AMD EPYC).", "RPBE single point on a slab in our DFT code, with a search for lower electronic states, 2 runs (69 to 70 atoms): 28 to 35 s each on 16 vCPUs (AMD EPYC).", "rev-vdW-DF2 force constants of an adsorbate by finite differences in our DFT code (70 atoms): 47 s on 16 vCPUs (AMD EPYC)."]}